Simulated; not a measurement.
{"material": "amorphous B₄₇N₂₉Si₂₄ at 2.443 g/cm³", "family": "covalent amorphous films", "design": {"base": "B", "second": "Si", "second_percent": 24, "third": "N", "third_percent": 29, "fourth": null, "fourth_percent": 0, "packing": 87}, "nominal_atomic_percent": {"B": 47.0, "N": 29.0, "Si": 24.0}, "method": "One cell of this glass, which learned potentials quenched from the melt and DFT then relaxed. One cell's values scatter about the glass's. Springs hindered gas molecules from forming while it was hot, and where there is Si they also hinder any O from bonding to C or H. The density is an input. So fast a quench leaves far more dangling bonds than a real film has, and the composition may really crystallise or unmix. VASP then calculated the cells in r²SCAN+rVV10 at one k-point, without spin. A cell counts as relaxed if no force is over 0.15 eV/Å. A learned potential proposes how the ions follow a strain or a field, and directions in which it slides are pinned. That can leave one cell's modulus a fifth too high. The moduli are Voigt's averages, an upper bound. Neighbours are counted within 0.4 Å of the sum of their covalent radii but not across four-membered rings, and their means are over the atoms other than hydrogen. The mean bond length averages each kind of bond's median, and leaves out bonds to hydrogen. The formation energy is from the elements' crystals and molecules, whose runs had their own cutoff and k-meshes, with no correction. The electrons' responses are plain r²SCAN's. The spectrum is of independent electrons on a finer mesh, with the empty bands raised by HSE06's shift. The index is at 633 nm, from ε∞ in a finite field, with that spectrum's dispersion. A defect's absorption can pull a cell's index below √ε∞.", "check_against_measurements": {"summary": "Against measurements on deposited films, at their measured densities, this method's mean error, and its root-mean-square error in a change, were: Young's modulus 15% high and 31% (9 cases, and 4 with no value); index 31% high and 76% (10 cases, and 7 with no value); dielectric constant κ 4% low and 23% (13 cases, and 1 with no value). Over amorphous materials of all sorts, they were 1% high and 2% for 50 bond lengths, and 1% high and 13% for 53 coordination numbers. The index did no better than predicting no change. No formation energy or thermal conductivity was compared.", "properties": {"Young's modulus": {"bar": "missed, with an error in a change of 31%, against a bar of 22% and 143% for predicting no change", "least_change_taken_as_resolved": "37%"}, "dielectric constant κ": {"bar": "missed, with an error in a change of 23%, against a bar of 15% and 40% for predicting no change", "least_change_taken_as_resolved": "27%"}, "mean bond length": {"bar": "missed, with an error in a change of 2.7% among films, against a bar of 2% and 22% for predicting no change", "least_change_taken_as_resolved": "4%"}, "mean coordination number": {"bar": "missed, with an error in a change of 13% (15% among films), against a bar of 10% and 69% for predicting no change", "least_change_taken_as_resolved": "17%"}}, "failed": {"refractive index": "an error in a change of 76%, against a bar of 3.5% and 18% for predicting no change"}}, "atoms_in_the_cell": {"B": 47, "N": 29, "Si": 24}, "density_g_per_cm3": 2.443, "youngs_modulus_gpa": 169.945, "mean_coordination": 3.78, "mean_bond_length_angstrom": 1.781, "formation_energy_ev_per_atom": -0.347, "pressure_gpa": 2.099, "bulk_modulus_gpa": 120.936, "shear_modulus_gpa": 67.13, "hse06_gap_between_levels_at_gamma_ev": 0.855, "failures": ["It gave no response to a field. Its ε∞ was very uneven or far too large, as a level in the gap can make it, and is left out."], "structure_from_the_learned_potential": {"cubic_cell_side_angstrom": 10.259, "positions_angstrom": {"B": [[7.826, 5.683, 6.535], [3.355, 1.34, 5.877], [9.04, 3.924, 3.727], [5.594, 0.529, 5.255], [0.873, 2.258, 8.112], [1.617, 2.129, 3.91], [5.66, 6.345, 1.262], [8.302, 1.422, 7.788], [0.852, 8.72, 1.265], [9.647, 8.648, 3.219], [3.91, 0.6, 4.402], [6.547, 2.471, 9.143], [4.784, 2.006, 4.956], [9.109, 6.943, 5.01], [1.641, 0.889, 8.809], [7.194, 3.332, 6.913], [0.294, 3.096, 9.613], [7.03, 0.146, 4.406], [8.783, 5.632, 8.963], [4.139, 3.491, 4.117], [1.613, 2.621, 0.395], [6.581, 7.955, 7.79], [4.459, 6.712, 4.86], [6.96, 4.979, 4.723], [7.973, 9.6, 6.41], [0.119, 2.174, 3.247], [9.515, 10.046, 4.262], [2.738, 1.042, 3.093], [3.675, 3.059, 5.783], [4.404, 8.571, 1.364], [8.342, 1.017, 2.506], [2.847, 2.93, 2.966], [2.337, 3.591, 1.523], [2.444, 3.545, 4.571], [6.743, 7.618, 5.463], [2.186, 0.735, 4.77], [3.468, 6.733, 6.277], [8.335, 1.034, 10.222], [7.021, 7.877, 0.019], [1.87, 2.249, 5.686], [7.165, 4.714, 2.255], [7.633, 5.448, 10.191], [8.223, 9.491, 8.819], [6.541, 9.443, 2.173], [8.695, 9.15, 0.931], [9.664, 2.899, 6.133], [4.556, 10.251, 6.492]], "N": [[8.357, 1.694, 1.224], [2.008, 1.185, 0.091], [7.148, 4.533, 6.142], [7.303, 8.386, 8.957], [9.878, 3.489, 2.518], [7.189, 0.253, 2.927], [7.779, 1.769, 9.115], [9.758, 8.81, 1.763], [9.743, 3.848, 5.007], [7.727, 4.376, 3.554], [4.484, 7.208, 1.016], [6.665, 6.495, 0.217], [7.114, 8.474, 6.573], [7.833, 4.468, 0.984], [8.875, 9.975, 9.994], [9.488, 1.089, 3.378], [8.767, 6.012, 7.594], [7.699, 6.5, 5.247], [3.57, 9.529, 0.652], [5.892, 5.418, 2.288], [8.231, 10.047, 5.071], [0.678, 2.395, 6.621], [5.204, 9.052, 2.475], [7.284, 8.777, 1.145], [8.406, 0.003, 7.604], [6.139, 3.12, 7.925], [9.6, 7.306, 3.725], [5.521, 7.776, 4.833], [8.391, 2.509, 6.821]], "Si": [[5.186, 2.532, 0.454], [4.365, 3.25, 7.721], [4.592, 9.0, 4.073], [0.931, 6.556, 3.402], [4.625, 1.994, 2.815], [10.101, 6.924, 6.8], [0.869, 4.815, 1.849], [1.431, 7.619, 9.898], [1.833, 5.737, 6.901], [3.609, 1.03, 7.88], [0.992, 4.81, 4.975], [0.292, 5.518, 9.925], [1.407, 9.265, 7.971], [1.021, 9.525, 5.41], [3.568, 4.233, 0.036], [3.604, 6.584, 9.9], [5.108, 5.176, 3.881], [2.528, 7.811, 4.702], [2.163, 10.184, 1.498], [9.087, 3.239, 0.893], [3.797, 0.758, 10.096], [3.489, 8.681, 7.092], [4.779, 6.935, 7.901], [1.851, 4.133, 8.651]]}}, "structure_relaxed_by_dft": {"cubic_cell_side_angstrom": 10.259, "positions_angstrom": {"B": [[7.799, 5.646, 6.504], [3.399, 1.312, 5.881], [9.028, 3.921, 3.717], [5.582, 0.488, 5.266], [0.9, 2.276, 8.111], [1.624, 2.135, 3.942], [5.637, 6.327, 1.245], [8.317, 1.4, 7.781], [0.807, 8.836, 1.171], [9.594, 8.689, 3.199], [3.908, 0.615, 4.356], [6.604, 2.501, 9.178], [4.826, 1.996, 4.956], [9.105, 6.92, 4.96], [1.705, 0.953, 8.852], [7.231, 3.339, 6.92], [0.263, 3.066, 9.602], [7.004, 0.094, 4.367], [8.763, 5.59, 8.947], [4.157, 3.49, 4.13], [1.614, 2.66, 0.42], [6.556, 7.919, 7.763], [4.47, 6.666, 4.878], [6.961, 4.988, 4.696], [7.971, 9.56, 6.403], [0.121, 2.198, 3.289], [9.494, 10.061, 4.266], [2.729, 1.076, 3.107], [3.694, 3.052, 5.8], [4.408, 8.589, 1.379], [8.34, 1.031, 2.516], [2.833, 2.96, 2.984], [2.336, 3.642, 1.548], [2.473, 3.55, 4.613], [6.751, 7.604, 5.426], [2.211, 0.717, 4.811], [3.408, 6.786, 6.252], [8.351, 1.007, 10.218], [6.961, 7.845, 10.253], [1.877, 2.247, 5.692], [7.142, 4.694, 2.234], [7.597, 5.414, 10.158], [8.175, 9.472, 8.804], [6.542, 9.423, 2.159], [8.649, 9.12, 0.908], [9.655, 2.878, 6.121], [4.679, 10.227, 6.614]], "N": [[8.375, 1.677, 1.216], [2.029, 1.23, 0.131], [7.111, 4.507, 6.122], [7.254, 8.362, 8.942], [9.884, 3.508, 2.513], [7.186, 0.242, 2.901], [7.796, 1.748, 9.112], [9.753, 8.794, 1.722], [9.725, 3.855, 5.008], [7.706, 4.349, 3.53], [4.494, 7.239, 0.994], [6.627, 6.455, 0.188], [7.122, 8.419, 6.56], [7.796, 4.436, 0.961], [8.844, 9.938, 9.982], [9.456, 1.146, 3.424], [8.759, 5.949, 7.555], [7.694, 6.464, 5.195], [3.568, 9.548, 0.677], [5.855, 5.389, 2.271], [8.182, 9.973, 5.047], [0.685, 2.392, 6.62], [5.189, 9.084, 2.489], [7.265, 8.713, 1.151], [8.406, 10.229, 7.59], [6.209, 3.175, 7.97], [9.585, 7.339, 3.702], [5.492, 7.741, 4.833], [8.404, 2.484, 6.811]], "Si": [[5.185, 2.548, 0.456], [4.466, 3.353, 7.701], [4.625, 9.03, 4.108], [0.923, 6.534, 3.455], [4.597, 2.011, 2.829], [10.109, 6.785, 6.742], [0.842, 4.862, 1.844], [1.418, 7.685, 9.817], [1.868, 5.724, 6.968], [3.836, 1.143, 7.915], [0.982, 4.799, 5.012], [0.266, 5.607, 9.929], [1.493, 9.331, 8.003], [0.944, 9.531, 5.48], [3.545, 4.308, 0.049], [3.605, 6.647, 9.86], [5.116, 5.157, 3.872], [2.524, 7.888, 4.669], [2.164, 10.241, 1.53], [9.076, 3.238, 0.892], [3.786, 0.762, 10.117], [3.566, 8.655, 7.171], [4.817, 6.786, 7.831], [1.786, 4.153, 8.704]]}}, "run_times": ["melt and quenches on learned NEPs in LAMMPS, and an anneal on PET-MAD-S 1.6, 6 runs (100 atoms): 2,922 to 7,096 s each on 4 vCPUs (AMD EPYC, Intel Xeon).", "r²SCAN+rVV10 relaxation in VASP, 5 runs (100 atoms): 407 to 1,134 s each on 16 vCPUs (AMD EPYC, Intel Xeon).", "r²SCAN response to a field in VASP, 3 runs (100 atoms): 731 to 1,610 s each on 16 vCPUs (AMD EPYC, Intel Xeon).", "r²SCAN+rVV10 force constants in VASP, with no result: 241 s on 16 vCPUs (Intel Xeon).", "r²SCAN+rVV10 elastic constants in VASP, 5 runs (100 atoms): 603 to 1,476 s each on 16 vCPUs (AMD EPYC).", "HSE06 levels in VASP, 4 runs (100 atoms): 79 to 147 s each on 16 vCPUs (AMD EPYC, Intel Xeon).", "r²SCAN optical spectrum in VASP, 4 runs (100 atoms): 237 to 489 s each on 16 vCPUs (AMD EPYC, Intel Xeon).", "r²SCAN+rVV10 force constants in VASP, 2 runs (100 atoms): 388 to 409 s each on 16 vCPUs (Intel Xeon).", "r²SCAN response to a field in VASP, with no result: 3,175 s on 16 vCPUs (AMD EPYC)."]}